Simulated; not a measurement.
{"formula": "MoNCl3", "space_group": "P-1", "property": "relaxed structure and formation energy", "method": {"name": "r²SCAN+rVV10", "program": "dft", "known_error": "On layered crystals in our tests, it missed measured formation enthalpies by 0.08 eV per atom and volumes by 1.9% on average. Its competing phases and elements may have used one too. Put on one zero, their energies agreed within 0.13 meV per atom in nine of ten, but about one magnetic run in fifty ended in another state."}, "notes": ["The hull is built from a list of measured and predicted phases of these elements, in the same method. Most of those were relaxed by a learned potential and then loosely by DFT, which in a few left the potential's cell as it was.", "In our tests the cohesive energies of 22 transition metals missed by 0.4 eV per atom on average, and a compound carries its elements' errors in proportion.", "A label such as Mo1 counts that element's sites, in the structure's order.", "The formation energy is relative to bcc Mo, N₂ molecules and Cl₂ molecules.", "Our list of phases has no other structure of this formula, so none was compared.", "The gap of a halide in r²SCAN+rVV10 is typically 25 to 35% too narrow, by our tests."], "structure": {"cell": {"a": 7.739, "b": 8.116, "c": 9.103, "alpha": 98.79, "beta": 107.49, "gamma": 110.38}, "sites": [["Mo", "2i", 0.0167, 0.0608, 0.228], ["Mo", "2i", 0.1339, 0.3611, 0.6324], ["N", "2i", 0.0654, 0.2177, 0.3942], ["N", "2i", 0.0633, 0.1723, 0.692], ["Cl", "2i", 0.0794, 0.2371, 0.0559], ["Cl", "2i", 0.1928, 0.6519, 0.4824], ["Cl", "2i", 0.2261, 0.5831, 0.8602], ["Cl", "2i", 0.3157, 0.037, 0.2959], ["Cl", "2i", 0.324, 0.0464, 0.8838], ["Cl", "2i", 0.451, 0.403, 0.6611]], "relaxed_in": "r²SCAN+rVV10", "before_relaxation": {"source": "a measured one from the Crystallography Open Database", "space_group": "P-1", "cell": {"a": 7.67, "b": 8.15, "c": 9.14, "alpha": 99.3, "beta": 108.6, "gamma": 108.8}, "sites": [["Mo", "2i", 0.0164, 0.0555, 0.2257], ["Mo", "2i", 0.1376, 0.3663, 0.636], ["N", "2i", 0.0649, 0.2082, 0.39], ["N", "2i", 0.068, 0.179, 0.693], ["Cl", "2i", 0.084, 0.2349, 0.0619], ["Cl", "2i", 0.1928, 0.649, 0.4909], ["Cl", "2i", 0.2259, 0.5788, 0.8655], ["Cl", "2i", 0.311, 0.0188, 0.2996], ["Cl", "2i", 0.3245, 0.0454, 0.8821], ["Cl", "2i", 0.4516, 0.3979, 0.6607]]}}, "values": {"formation_energy_eV_per_atom": -0.898, "energy_above_hull_meV_per_atom": 123, "cohesive_energy_eV_per_atom": 3.84, "band_gap_eV": 1.87, "gap_is_direct": false, "least_direct_gap_eV": 1.89, "density_g_per_cm3": 2.93, "volume_Å3_per_atom": 24.48, "magnetic_order": "none", "dimensions_of_bonding": 2, "is_polar": false, "nearest_neighbours_Å": {"Mo–N": 1.67, "Mo–Cl": 2.26}, "neighbours": {"Mo1 and Mo2": "2 N (1 at 1.67 and 1 at 2.09 to 2.11 Å) and 4 Cl (3 at 2.26 to 2.38 and 1 at 2.87 to 2.96 Å) [MoN₂Cl₄ octahedron, uneven bonds, angles 77 to 102°]", "N1 and N2": "2 Mo (1 at 1.67 and 1 at 2.09 to 2.11 Å) (165 to 178° apart)", "Cl1 and Cl2": "2 Mo (1 at 2.32 to 2.38 and 1 at 2.87 to 2.96 Å) (99 to 103° apart)", "Cl3, Cl4, Cl5 and Cl6": "1 Mo at 2.26 to 2.29 Å"}, "shortest_distances_of_other_pairs_Å": {"Mo–Mo": 3.75}, "lowest_mixture_of_other_formulas": [{"formula": "MoCl3", "space_group": "C2/m", "share_of_atoms": 0.8, "formation_energy_eV_per_atom": -1.265, "structure_is_from": "the Materials Project"}, {"formula": "N2", "space_group": "P4_2/mnm", "share_of_atoms": 0.2, "formation_energy_eV_per_atom": -0.047, "structure_is_from": "the Materials Project"}], "energy_above_that_mixture_meV_per_atom": 123}, "measured": ["Measured at an unlisted temperature: a = 7.670 Å, b = 8.150 Å, c = 9.140 Å, α = 99.30°, β = 108.60° and γ = 108.80° (Strähle, Zeitschrift für anorganische und allgemeine Chemie 375, 238, 1970; COD 1528097). The relaxed volume is 0.1% smaller. In the measured cell, the relaxed fractional coordinates put every atom within 0.16 Å of its measured place.", "Measured: density 2.93 g/cm³ (X-ray density).", "Measured: volume 24.49 Å³/atom (diffraction)."], "notes_on_the_results": {"notes": ["DFT reaches this structure both by itself and after a learned potential has taken the relaxation's first steps. No distortion of lower symmetry was looked for, except any that an order of spins or orbitals brings, so the crystal may be unstable against one.", "Through its 2 N and 4 Cl, each Mo shares an edge with 1 Mo, and corners with 2 Mo (Mo–N–Mo 165 to 178°).", "The strongest bonds, judged by their lengths, form layers, and the shortest contact between those is Cl–Cl at 3.30 Å.", "No moments survive from a start with parallel spins.", "The band gap is indirect, from a point near k = (0.33, 0.07, −0.08) to a point near k = (−0.55, 0.29, 0.24). The least direct gap lies at the zone-boundary point k = (0.5, 0, 0). Here k is in the reciprocal axes of the conventional cell."]}, "run_times": {"relaxation_and_ground_state": ["r²SCAN+rVV10 single point, 2 runs (20 atoms, 3×3×3 k-mesh, spin-polarised): 10 to 13 s each on 16 vCPUs (AMD EPYC).", "r²SCAN+rVV10 relaxation, 4 runs (20 atoms): from 8 s (12 k-points, 6 steps) to 18 s (3×3×3 k-mesh, 8 steps) on 16 vCPUs (AMD EPYC), summing to 51 s.", "r²SCAN+rVV10 single point with band energies, 3 runs (20 atoms, 3×3×3 k-mesh): from 7 s (bands at 15 k-points) to 17 s (bands at 77 k-points) on 16 vCPUs (AMD EPYC), summing to 41 s.", "Together these used 31 vCPU-minutes."]}}